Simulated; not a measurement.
{"material": "amorphous Si₇₅Na₂₅ oxide", "nominal_atomic_percent": {"Na": 9.52, "O": 61.9, "Si": 28.57}, "how_its_cells_were_made": "The learned potential PET-MAD-S 1.6 cooled 6 melts of about 101 atoms (starting temperature 4100 to 4400 K) at 90 to 97 K/ps, with its pressure corrected to DFT's, to 45% of their starting temperature, and then to 300 K in a few ps. VASP, in r²SCAN+rVV10 without spin, then relaxed each glass's atoms and volume at 0 K. Springs kept the hot anions from pairing. So fast a quench leaves more disorder than a real glass has, and the composition may really crystallise or unmix.", "cells": 6, "density": {"method": "The volume that VASP's r²SCAN+rVV10 gave after the learned potential's quench.", "known_error": "It was 4% from the measured density (root mean square) in 45 oxide glasses and dense films.", "g_per_cm3": 2.39}, "thermal_conductivity": {"method": "Calculated by the harmonic theory of Allen and Feldman, in r²SCAN+rVV10 without spin, by our plane-wave PAW DFT code. That relaxed each cell's atoms again at its volume, to 0.003 eV/Å, and found its force constants by perturbation theory, at 500 eV and Γ. They were interpolated to 4×4×4 wavevectors, with the long-ranged forces of the Born charges. A mode's diffusivity sums its couplings to the others by the heat flux, and we gave that sum's delta function a Gaussian's standard deviation of 1.3 to 1.4 meV, which is four spacings of the lower half of the modes. The modes have Bose–Einstein statistics, and the structure is frozen at every temperature. Anharmonicity, the long free paths of sound waves, any electrons' heat and a film's interfaces are left out.", "known_error": "It usually reads low, and it failed its check on films. For about 55 bulk oxide glasses at room temperature, it gave a median 0.8 of the measured value, and 0.65 to 1.1 for eight in ten. About a quarter of those were measured as diffusivities, which we multiplied by our own heat capacities. For 19 oxide and nitride films the median was 0.8 too, but that range was 0.5 to 1.6, and it predicted the changes between one laboratory's films no better than assuming none. In–Zn and In–Ga–Zn oxides read 0.45 to 0.75, and no oxide of Hf or Zr could be checked. Other temperatures are nearly unchecked, and the cold values can be much lower still, as Si₃N₄'s was at 100 K.", "numerical_tests": "In tests on three to fourteen oxide cells each, other k-points, a higher cutoff or HSE06 moved the value at 300 K by under 2%. Twice the atoms moved Al₂O₃'s by 2%, and SiO₂'s by −1 ± 8%. VASP's force constants, with our own sum, agreed within 3% in two cells.", "cautions": ["Some of these results are doubtful; see the notes after them."], "at_300_k_w_per_m_k": 0.881, "its_standard_error_over_the_cells": 0.02, "by_cell_at_300_k_w_per_m_k": {"1": 0.94, "2": 0.858, "3": 0.899, "4": 0.916, "5": 0.804, "6": 0.868}, "thermal_diffusivity_at_300_k_mm2_per_s": 0.471, "by_temperature_w_per_m_k": {"100 K": 0.457, "150 K": 0.624, "200 K": 0.737, "250 K": 0.819, "300 K": 0.881, "400 K": 0.966, "500 K": 1.02, "600 K": 1.06}, "notes_on_the_results": {"cautions": ["In cell 2, some interpolated modes away from Γ are imaginary, and are left out."]}}, "minimum_thermal_conductivity": {"method": "Cahill and Pohl's formula, for comparison, with the speeds of sound from Voigt's averages of VASP's r²SCAN+rVV10 elastic constants. For those a learned potential proposed how the ions follow a strain.", "known_error": "For about 75 oxides and nitrides, the value at 300 K was a median 1.0 times the measured one, and 0.7 to 1.6 for eight in ten. Such cells' Young's moduli average about a fifth under the measured ones, so the speeds are probably a tenth low.", "longitudinal_and_transverse_speeds_km_per_s": [5.34, 3.2], "at_300_k_w_per_m_k": 1.0, "at_high_temperature_w_per_m_k": 1.1}, "thermodynamics": {"method": "Our harmonic sums over the same r²SCAN+rVV10 modes of our DFT code, at constant volume.", "known_error": "They weren't checked against measurements. They leave out anharmonicity, expansion, the glass transition and the configurational entropy.", "heat_capacity_j_per_g_k": {"100 K": 0.315, "150 K": 0.47, "200 K": 0.595, "250 K": 0.697, "300 K": 0.782, "400 K": 0.91, "500 K": 0.996, "600 K": 1.06}, "vibrational_entropy_at_300_k_j_per_k_and_mole_of_atoms": 16.3, "zero_point_energy_mev_per_atom": 95.9}, "vibrations": {"method": "Our sums over the same harmonic r²SCAN+rVV10 modes and Allen–Feldman diffusivities of our DFT code, with the cells pooled. A participation ratio is 1 where all atoms share a mode's energy equally.", "known_error": "They weren't checked against measurements. In four cells of various glasses, VASP's wavenumbers agreed within about 5 cm⁻¹ (root mean square). So small a cell describes the lowest band poorly, and overstates a localised mode's participation ratio.", "columns": ["per cent of the modes", "their mean diffusivity in mm²/s", "per cent of the conductivity at 300 K", "their mean participation ratio at Γ", "per cent of the infrared intensity at Γ, by the Born charges of every cell"], "by_wavenumber_per_cm": {"0 to 100": [8.0, 0.749, 19.9, 0.31, 0.5], "100 to 200": [14.6, 0.608, 28.7, 0.35, 1.6], "200 to 300": [12.8, 0.516, 19.8, 0.43, 1.7], "300 to 400": [12.4, 0.403, 13.4, 0.47, 4.1], "400 to 500": [11.9, 0.33, 9.2, 0.45, 11.1], "500 to 600": [4.7, 0.217, 2.0, 0.38, 2.6], "600 to 700": [4.4, 0.313, 2.2, 0.36, 2.7], "700 to 800": [6.6, 0.268, 2.2, 0.28, 5.5], "800 to 900": [4.0, 0.136, 0.6, 0.19, 3.5], "900 to 1000": [3.4, 0.081, 0.2, 0.09, 16.2], "1000 to 1100": [8.5, 0.184, 0.9, 0.21, 35.0], "1100 to 1200": [7.2, 0.267, 0.8, 0.22, 13.2], "1200 to 1300": [1.4, 0.23, 0.1, 0.08, 2.5]}}, "dielectric_response": {"method": "Perturbation theory in r²SCAN+rVV10 by our DFT code, on a shifted 2×2×2 mesh, with the ions' part from the harmonic modes at Γ. One soft mode can dominate that part in a cell, so these are medians over every cell.", "known_error": "These weren't themselves checked against measurements. In 356 oxide cells both constants were a median 2% above those of a method in VASP, whose static constant erred by about 25% against measured oxides. That one was 1.6 to 1.8 times too high for five of nine films with much La or Zr, and only 0.4 to 0.6 of the four highest measured constants, those of Nb₂O₅, SrTa₂O₆, LaLuO₃ and a bismuth borate.", "electronic_dielectric_constant": 2.24, "static_dielectric_constant": 5.36, "mean_born_charges_e": {"Na": 1.09, "O": -1.61, "Si": 3.13}}, "run_times": ["r²SCAN+rVV10 relaxation, perturbation theory with a field and Allen–Feldman sums in our DFT code, 6 runs (96 to 102 atoms): 352 to 531 s each on 16 vCPUs (AMD EPYC)."]}